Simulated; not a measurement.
{"formula": "Rb2UOCl5", "space_group": "I4mm", "property": "magnetic ground state among collinear orders", "method": {"name": "r²SCAN+U (U = 1 eV on uranium)", "program": "dft", "known_error": "On oxides and halides of Ce and uranium we have tested it on only two measured magnets, which are too few to give its error."}, "notes": ["The moments are spins alone, and a site's is that within a sphere whose radius is about 0.4 of its atom's shortest bond.", "A label such as Cl1 counts that element's sites, in the structure's order.", "The values with spin–orbit coupling rest on a further run, with no atom moved and the spins started along c. All the others leave it out. A small change in an actinide's spin doesn't show that the coupling matters little.", "The moments on uranium are the spins alone, without the orbital moment, which opposes the spin and is usually as large or larger. The real moments on uranium, and their order, may be quite different, or they may vanish.", "In our tests on UO₂, CeO₂ and CeF₃, the gap in r²SCAN+U was about 1 to 3 eV too narrow (against the measured gaps in Chen and Kaltsoyannis, J. Phys. Chem. C 126, 11426, 2022; Lukens et al., Chemical Science, 2023; and Itoh et al., Journal of Luminescence, 2009).", "With spin–orbit coupling a gap in r²SCAN+U is usually too narrow, so it needn't be nearer the real one than the gap without."], "caution": "Some of these results are doubtful; see the notes after them.", "values": {"magnetic_order": "ferromagnetic", "kind_of_order_is_decided_in_this_method": false, "net_moment_μB_per_formula_unit": 1.0, "magnetisation_T": 0.043, "site_moments_μB": {"U": 0.79, "O": -0.06, "Cl1": -0.03}, "with_spin_orbit": {"sizes_of_spin_moments_μB": {"U": 0.73}, "net_spin_moment_μB_per_formula_unit": 0.94}, "without_it_on_the_same_k_points": {"sizes_of_spin_moments_μB": {"U": 0.79}, "net_spin_moment_μB_per_formula_unit": 1.0}, "list_of_orders": [{"order": "spins opposed in half of the U–U pairs at 7.19 Å and all at 7.47 Å", "energy_meV_per_magnetic_atom": -0.2}, {"order": "spins opposed in all of the U–U pairs at 7.19 Å and none at 7.47 Å", "energy_meV_per_magnetic_atom": -0.2}, {"order": "spins opposed in half of the U–U pairs at 7.19 Å and half at 7.47 Å", "energy_meV_per_magnetic_atom": -0.1}, {"order": "parallel spins", "energy_meV_per_magnetic_atom": 0}]}, "structure": {"cell": {"a": 7.468, "c": 9.77}, "sites": [["Rb", "4b", 0, 0.5, 0], ["U", "2a", 0, 0, 0.2391], ["O", "2a", 0, 0, 0.0538], ["Cl", "2a", 0, 0, 0.5018], ["Cl", "8c", 0.2503, 0.2503, 0.2515]], "relaxed_in": "r²SCAN+U (U = 1 eV on uranium)", "starting_structure": "a calculated one from the Alexandria database"}, "ground_state": {"method": "r²SCAN+U", "program": "dft", "energy_above_hull_meV_per_atom": 34}, "notes_on_the_results": {"notes": ["By their coarse meshes of k-points, the list's energies can be several meV off.", "The magnetic order is undecided, since the lowest states are too close to rank with confidence. One of them has opposed spins and no net moment, and the values are for another. The spins lie 7.2 Å or more apart and hardly couple, so they would be paramagnetic at all but the lowest temperatures.", "No state is clearly lower than this one, of those found from five collinear starts. The list's distances and energies, per U, are from rougher runs with fewer k-points, on the structure relaxed from parallel spins. With the full k-points, and relaxed only where that promised a gain, the best other state lies 0.2 meV per U lower. That is so slight that parallel spins are shown by convention. The gap depends on the order: in r²SCAN+U and on the same k-points, another state, with opposed spins and no net moment, has a gap that is 0.06 eV wider. The list leaves out the state without moments, which lies at +891.", "The electrons with a U may settle in several states, and this is the lowest that a search found in this cell."]}}